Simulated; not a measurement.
{"material": "amorphous SiO₂/largely crystalline HfO₂ with an oxide layer of 50% B and 50% In", "family": "dipole layers between amorphous silica and largely crystalline hafnia", "design": {"dopant": "B", "codopant": "In", "share": 50}, "added_cations_1e14_per_cm2": {"B": 3.63, "In": 3.63}, "method": "Learned potentials made this structure. NEP89 quenched the two films, and PET-MAD relaxed them, and then, with every mass set to 25 u, melted the middle of the stack at 5000 K, held it at 3200 K for 4.5 ps, cooled it to 1400 K in 9 ps and then to 100 K, and relaxed it. r²SCAN at 500 eV (PAW, Γ point, dipole correction) then relaxed it for up to 12 steps, towards 0.12 eV/Å. Atoms tagged 0 stayed where the potentials put them, and those tagged 2 moved as one body. The undoped stacks' and crystalline oxides' values were calculated beforehand in the DFT code, with the same PAW files. A threshold shift is the vacuum step of a blank, which is the same stack with a layer of HfO₂, less this stack's.", "check_against_measurements": "This method missed its check: for six elements, differences between mean shifts were 0.32 V off, where 0.25 was allowed and predicting no change gives 0.44. That supports a large change's direction, and not its size. The other quantities are unchecked. No measured shift was compared for B. No measured shift was compared for In.", "limits": "There is no silicon channel, gate metal or fixed charge, and the layer was put at the interface by hand. The potentials have no explicit long-range electrostatics. PET-MAD's energies favour large dipoles more than r²SCAN's do, so it probably exaggerates differences between layers. The slab's free faces can set its gap. The melt's height is fixed by an assumed volume for each oxide, which the added thickness mostly repeats.", "note": "This is one small glass. Its step scatters from glass to glass by 0.6 to 1.2 V, depending on the layer, so only the mean of many is a prediction. A state's shares are as the DFT code divides it among the atoms, and another division would give other shares.", "zero_of_the_shifts": "The blank only adds HfO₂ to HfO₂, which should shift nothing, yet its vacuum step lies 0.26 ± 0.05 V from that of the stack with no layer, for an unknown cause. So the zero of these shifts is unsure by about that much, and those from the blank were mostly more negative than the measured ones. This layer's mean shift is negative from the blank and positive from the stack with no layer, so the calculation doesn't show which way it moves a threshold.", "threshold_shift_of_all_cells_V": {"mean": -0.071, "standard_error": 0.074, "cells": 126, "mean_from_the_stack_with_no_layer": 0.189}, "r2SCAN": {"vacuum_step_hafnia_less_silica_eV": -1.075, "slab_gap_eV": 2.709, "highest_filled_state_shares": {"Si": 0.0, "O": 0.95, "Hf": 0.04, "B": 0.0, "In": 0.0}, "lowest_empty_state_shares": {"Si": 0.02, "O": 0.47, "Hf": 0.03, "B": 0.01, "In": 0.48}, "threshold_shift_V": -0.298, "largest_force_left_eV_per_angstrom": 0.104, "dopants": {"B": {"effective_coordination_number": 2.97, "oxygen_bond_angstrom": 1.376, "share_of_its_oxygens_on_Si": 0.17, "share_of_its_oxygens_on_Hf": 0.83}, "In": {"effective_coordination_number": 4.46, "oxygen_bond_angstrom": 2.114, "share_of_its_oxygens_on_Si": 0.24, "share_of_its_oxygens_on_Hf": 0.76}}, "Si_O_Si_bridges": 45, "oxygens_on_one_Si": 6, "O_O_bonds": 0}, "structure_from_the_learned_potentials": {"cell_angstrom": [10.5, 10.5, 29.0], "elements": "Si Si Si O Si O Si O O O O Si Si Si Si O O Si O Si Si O O Si O Si O O Si O O Si O Si O Si Si O Si Si Si O O O O O O O O Si O O O O Si O O O O O O O O O O O O O O O O O O Hf Hf O O O O O O O O O Hf O O O O O O O O Hf O O O Hf O Hf O O Hf O Hf Hf Hf O O O Hf O O Hf Hf O O Hf O O Hf Hf O O O Hf Hf O O Hf Hf O Hf O O O O Hf Hf O O Hf O O O O O B B O O O O In O O In B O O In B In O", "tags": "10111100011101110101110110100110100001000111000001010100100100000101011121111211211122212221211122121122112222222211222211212111121121211212122111111111111111111111", "positions_angstrom": [[1.944, 7.592, 11.039], [4.583, 10.281, 6.284], [5.585, 6.18, 11.265], [0.628, 0.422, 11.279], [9.086, 9.177, 13.514], [8.434, 3.89, 10.232], [7.96, 3.932, 8.67], [3.571, 0.845, 5.526], [2.392, 4.998, 7.788], [2.103, 4.246, 13.399], [5.929, 6.892, 9.853], [8.543, 6.394, 12.099], [2.43, 1.911, 6.043], [4.411, 1.315, 12.927], [4.526, 3.278, 10.58], [2.93, 0.648, 9.977], [4.439, 0.126, 7.887], [1.87, 4.598, 11.822], [9.932, 1.533, 7.542], [9.456, 3.717, 11.489], [9.548, 0.744, 11.409], [4.523, 6.956, 12.157], [4.771, 2.489, 9.065], [2.204, 0.132, 11.347], [5.426, 4.608, 10.858], [3.667, 1.329, 8.688], [2.922, 6.911, 9.908], [2.744, 3.464, 5.615], [8.448, 7.494, 6.841], [9.039, 7.598, 13.026], [2.845, 0.913, 12.593], [3.612, 7.319, 6.571], [1.655, 6.249, 11.931], [7.721, 10.218, 6.102], [0.664, 5.128, 5.922], [2.115, 6.365, 8.62], [6.062, 6.389, 8.31], [9.289, 2.219, 12.071], [2.249, 4.91, 6.163], [8.604, 1.15, 8.396], [9.87, 1.815, 5.938], [3.025, 3.911, 10.882], [0.529, 8.171, 10.396], [8.855, 6.707, 10.528], [9.361, 3.34, 5.601], [0.924, 1.578, 5.474], [7.606, 2.42, 8.211], [9.434, 7.773, 8.119], [8.337, 8.736, 5.8], [10.031, 7.217, 9.514], [4.711, 6.505, 7.449], [4.958, 2.13, 11.607], [7.852, 10.403, 7.715], [8.728, 10.115, 12.23], [9.651, 4.77, 6.345], [9.295, 4.494, 7.917], [0.587, 6.071, 9.085], [6.132, 10.405, 5.757], [3.072, 6.178, 5.515], [9.093, 4.929, 12.539], [4.128, 8.732, 5.985], [7.008, 7.414, 7.535], [8.808, 6.131, 6.01], [6.715, 4.896, 8.299], [2.352, 7.602, 7.581], [2.096, 1.639, 19.367], [8.712, 0.802, 5.359], [2.553, 8.997, 11.639], [2.51, 1.845, 7.67], [8.943, 0.798, 9.912], [6.899, 6.179, 12.357], [0.532, 3.938, 11.196], [8.676, 1.595, 23.568], [3.252, 6.73, 19.342], [8.777, 10.394, 19.357], [10.381, 0.055, 18.181], [3.053, 8.423, 14.861], [8.645, 3.346, 21.613], [8.119, 4.607, 17.542], [5.624, 7.536, 15.089], [0.991, 8.581, 23.641], [2.132, 8.524, 19.705], [9.677, 5.08, 19.953], [9.839, 6.214, 17.488], [4.8, 5.084, 22.097], [8.679, 8.588, 23.577], [8.643, 10.335, 21.621], [9.89, 8.561, 19.955], [5.92, 3.337, 21.801], [3.43, 1.588, 23.58], [8.648, 6.846, 21.612], [4.584, 1.402, 19.978], [0.675, 6.84, 21.812], [3.233, 3.322, 19.506], [4.589, 5.141, 19.985], [7.952, 6.382, 15.958], [3.431, 8.579, 23.568], [7.389, 6.837, 23.194], [2.313, 10.138, 17.715], [10.055, 5.092, 22.099], [6.887, 3.45, 19.332], [8.072, 1.485, 18.269], [7.384, 3.341, 23.194], [3.396, 6.817, 21.62], [7.341, 8.324, 16.314], [3.1, 10.325, 19.537], [10.056, 8.587, 22.11], [3.39, 10.34, 21.623], [3.391, 3.328, 21.614], [3.429, 5.075, 23.574], [10.056, 1.589, 22.106], [0.989, 1.59, 23.636], [0.986, 5.09, 23.632], [7.387, 10.339, 23.202], [3.387, 6.949, 16.007], [2.117, 4.989, 19.199], [0.668, 3.339, 21.815], [2.14, 10.335, 23.211], [6.24, 8.585, 23.625], [0.669, 10.337, 21.828], [8.907, 3.248, 19.248], [6.017, 4.971, 18.234], [6.234, 5.088, 23.623], [0.066, 9.668, 13.921], [8.676, 5.096, 23.564], [1.148, 1.471, 17.381], [6.088, 1.644, 18.574], [5.813, 8.785, 17.53], [10.436, 3.111, 17.821], [2.139, 6.831, 23.204], [8.842, 6.847, 19.426], [6.993, 6.551, 19.059], [4.799, 1.589, 22.103], [4.482, 2.385, 14.104], [6.237, 1.594, 23.626], [9.723, 1.587, 20.106], [4.713, 8.774, 19.676], [4.807, 8.583, 22.101], [0.75, 8.736, 17.998], [5.915, 10.338, 21.817], [8.599, 8.557, 17.887], [2.14, 3.335, 23.202], [5.921, 6.834, 21.803], [5.796, 4.363, 16.152], [5.301, 1.114, 16.929], [5.222, 10.429, 13.098], [4.47, 6.38, 17.72], [8.659, 5.682, 16.934], [0.501, 9.907, 15.218], [6.665, 10.12, 19.285], [0.461, 8.847, 16.071], [3.881, 5.482, 14.526], [1.838, 5.514, 15.47], [6.111, 5.611, 14.597], [0.836, 0.678, 15.597], [2.432, 3.05, 16.95], [4.357, 2.728, 16.063], [5.777, 9.157, 18.817], [4.698, 3.316, 18.189], [2.035, 7.073, 17.595], [4.473, 8.607, 13.432], [2.587, 5.011, 14.412], [1.053, 4.838, 17.346], [8.065, 9.294, 14.767]]}, "structure_after_r2SCAN": {"cell_angstrom": [10.5, 10.5, 29.0], "elements": "Si Si Si O Si O Si O O O O Si Si Si Si O O Si O Si Si O O Si O Si O O Si O O Si O Si O Si Si O Si Si Si O O O O O O O O Si O O O O Si O O O O O O O O O O O O O O O O O O Hf Hf O O O O O O O O O Hf O O O O O O O O Hf O O O Hf O Hf O O Hf O Hf Hf Hf O O O Hf O O Hf Hf O O Hf O O Hf Hf O O O Hf Hf O O Hf Hf O Hf O O O O Hf Hf O O Hf O O O O O B B O O O O In O O In B O O In B In O", "tags": "10111100011101110101110110100110100001000111000001010100100100000101011121111211211122212221211122121122112222222211222211212111121121211212122111111111111111111111", "positions_angstrom": [[1.946, 7.565, 11.049], [4.583, 10.281, 6.284], [5.588, 6.158, 11.24], [0.661, 0.418, 11.25], [9.169, 9.115, 13.436], [8.43, 3.863, 10.231], [7.96, 3.932, 8.67], [3.571, 0.845, 5.526], [2.392, 4.998, 7.788], [2.17, 4.113, 13.285], [5.93, 6.889, 9.844], [8.559, 6.34, 12.051], [2.43, 1.911, 6.043], [4.458, 1.26, 12.852], [4.53, 3.271, 10.55], [2.951, 0.633, 9.971], [4.439, 0.126, 7.887], [1.885, 4.564, 11.752], [9.932, 1.533, 7.542], [9.471, 3.684, 11.466], [9.586, 0.73, 11.387], [4.534, 6.947, 12.117], [4.771, 2.489, 9.065], [2.23, 0.101, 11.333], [5.437, 4.586, 10.856], [3.667, 1.329, 8.688], [2.918, 6.895, 9.908], [2.744, 3.464, 5.615], [8.448, 7.494, 6.841], [9.06, 7.542, 12.963], [2.885, 0.864, 12.579], [3.612, 7.319, 6.571], [1.676, 6.209, 11.928], [7.721, 10.218, 6.102], [0.664, 5.128, 5.922], [2.115, 6.365, 8.62], [6.062, 6.389, 8.31], [9.332, 2.193, 12.073], [2.249, 4.91, 6.163], [8.604, 1.15, 8.396], [9.87, 1.815, 5.938], [3.026, 3.908, 10.779], [0.518, 8.134, 10.416], [8.853, 6.645, 10.482], [9.361, 3.34, 5.601], [0.924, 1.578, 5.474], [7.606, 2.42, 8.211], [9.434, 7.773, 8.119], [8.337, 8.736, 5.8], [10.033, 7.199, 9.502], [4.711, 6.505, 7.449], [4.965, 2.098, 11.543], [7.852, 10.403, 7.715], [8.784, 10.073, 12.181], [9.651, 4.77, 6.345], [9.295, 4.494, 7.917], [0.588, 6.063, 9.065], [6.132, 10.405, 5.757], [3.072, 6.178, 5.515], [9.1, 4.883, 12.525], [4.128, 8.732, 5.985], [7.008, 7.414, 7.535], [8.808, 6.131, 6.01], [6.715, 4.896, 8.299], [2.352, 7.602, 7.581], [2.246, 1.368, 19.23], [8.712, 0.802, 5.359], [2.563, 8.973, 11.613], [2.51, 1.845, 7.67], [8.966, 0.801, 9.902], [6.922, 6.132, 12.303], [0.53, 3.935, 11.133], [8.838, 1.324, 23.37], [3.434, 6.486, 19.186], [8.924, 10.126, 19.167], [10.535, -0.211, 18.001], [3.17, 8.281, 14.817], [8.808, 3.075, 21.416], [8.315, 4.497, 17.403], [5.763, 7.378, 14.946], [1.153, 8.31, 23.444], [2.303, 8.28, 19.543], [9.854, 4.826, 19.749], [10.038, 6.082, 17.288], [4.962, 4.812, 21.9], [8.841, 8.317, 23.38], [8.805, 10.064, 21.424], [10.059, 8.276, 19.745], [6.082, 3.066, 21.604], [3.592, 1.317, 23.382], [8.81, 6.574, 21.414], [4.75, 1.148, 19.769], [0.838, 6.569, 21.614], [3.394, 3.062, 19.29], [4.753, 4.871, 19.793], [8.098, 6.251, 15.802], [3.593, 8.308, 23.37], [7.552, 6.566, 22.996], [2.474, 9.889, 17.544], [10.218, 4.821, 21.901], [7.078, 3.206, 19.125], [8.247, 1.221, 18.073], [7.546, 3.07, 22.996], [3.558, 6.546, 21.422], [7.436, 8.184, 16.159], [3.263, 10.072, 19.364], [10.218, 8.316, 21.913], [3.552, 10.069, 21.425], [3.553, 3.057, 21.416], [3.591, 4.804, 23.376], [10.218, 1.318, 21.908], [1.151, 1.318, 23.438], [1.148, 4.818, 23.434], [7.549, 10.068, 23.004], [3.545, 6.751, 15.875], [2.282, 4.75, 19.054], [0.83, 3.068, 21.618], [2.302, 10.064, 23.014], [6.402, 8.314, 23.428], [0.831, 10.065, 21.63], [9.082, 2.986, 19.076], [6.2, 4.757, 18.068], [6.397, 4.817, 23.425], [0.186, 9.511, 13.781], [8.838, 4.825, 23.367], [1.302, 1.214, 17.255], [6.271, 1.396, 18.378], [5.883, 8.574, 17.364], [10.576, 2.878, 17.627], [2.301, 6.56, 23.007], [8.968, 6.579, 19.247], [7.1, 6.349, 18.942], [4.961, 1.318, 21.906], [4.555, 2.35, 14.005], [6.399, 1.323, 23.429], [9.893, 1.324, 19.906], [4.887, 8.487, 19.535], [4.969, 8.312, 21.903], [0.915, 8.47, 17.832], [6.077, 10.067, 21.62], [8.665, 8.346, 17.734], [2.302, 3.064, 23.005], [6.084, 6.562, 21.605], [5.997, 4.165, 16.004], [5.471, 0.871, 16.737], [5.292, 10.387, 13.003], [4.637, 6.136, 17.546], [8.837, 5.562, 16.759], [0.67, 9.7, 15.074], [6.811, 9.871, 19.111], [0.6, 8.631, 15.909], [4.019, 5.296, 14.374], [2.005, 5.278, 15.394], [6.244, 5.438, 14.467], [1.043, 0.459, 15.453], [2.622, 2.813, 16.949], [4.524, 2.537, 15.963], [5.921, 8.904, 18.663], [4.909, 3.08, 18.02], [2.21, 6.838, 17.454], [4.581, 8.567, 13.412], [2.721, 4.824, 14.299], [1.179, 4.622, 17.239], [8.171, 9.267, 14.698]]}, "run_times": ["melt and quench of 2 cells with the learned potential PET-MAD, 64 runs (164 atoms): 2,041 to 6,182 s each on 4 vCPUs (AMD EPYC, Intel Xeon).", "r²SCAN relaxation, 128 runs (164 atoms): 115 to 1,090 s each on 16 vCPUs (AMD EPYC, Intel Xeon).", "HSE06 single point, 4 runs (164 atoms): 442 to 849 s each on 16 vCPUs (AMD EPYC, Intel Xeon)."]}